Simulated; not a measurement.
{"formula": "Ba5Au3", "space_group": "P6_3/mcm", "property": "Bader charges", "method": {"name": "r²SCAN, with Bader's analysis of the density", "program": "our DFT code", "known_error": "In our tests on over 100 crystals, our DFT code's and VASP's mean charges of an element differed by 0.01 e in the median, and by about 0.3 e at most, in perchlorates, where our DFT code's match a calculation with all the electrons."}, "notes": ["Sites are numbered by element in the order of the structure's list, and are given only where an element's atoms differ by 0.05 e or more.", "A Bader charge is not an oxidation state: in a salt it's usually smaller, and in an alloy it also counts how the atoms share the space.", "Our own script averages the atoms' charges, and gives any maximum of the density on a bond between two like atoms of a non-metal or metalloid to those atoms.", "Electrons between the atoms, as in an electride, count as an atom's unless the density has a maximum there.", "The values leave out spin–orbit coupling."], "structure": {"cell": {"a": 9.721, "c": 7.484}, "sites": [["Ba", "4d", "1/3", "2/3", 0], ["Ba", "6g", 0.2653, 0, 0.25], ["Au", "6g", 0.6118, 0, 0.25]], "relaxed_in": "r²SCAN", "starting_structure": "a calculated one from the Alexandria database"}, "values": {"mean_charges_e": {"Ba": 0.99, "Au": -1.65}, "charges_of_unlike_sites_e": {"Ba1": 1.02, "Ba2": 0.97}, "mean_basin_volumes_Å3": {"Ba": 34.7, "Au": 44.3}}, "ground_state": {"method": "r²SCAN", "program": "our DFT code", "energy_above_hull_meV_per_atom": 33, "magnetic_order": "none"}, "run_times": {"this_property": ["Our DFT code, r²SCAN single point with Bader charges (16 atoms, 175 k-points): 58 s on 4 vCPUs (Intel Xeon)."]}}